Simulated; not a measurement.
{"formula": "Cr4AsP3", "space_group": "Pmm2", "property": "magnetocrystalline anisotropy and orbital moments", "method": {"name": "r²SCAN with spin–orbit coupling, in the projected form, by second variation, summed by tetrahedra, without the spins' canting", "program": "dft", "known_error": "On 20 ferromagnetic metals in our tests, given their measured structures and orders, it had the measured easy direction for 16 and the anisotropy constant within a factor of two for 10, but another order can reverse its sign. r²SCAN has no unique form for spins that can tilt. On 60 random magnets with small cells, in the DFT code but with smearing, older PAW data and coarser k-meshes, the spin–orbit part in its multicollinear form, which we trust less, differed from the projected form's by a median of 21%, and had the other sign for 6."}, "notes": ["These values belong to the calculated collinear order, which may well not be the real one, and another order would have others.", "The anisotropy is for 0 K, and includes the dipolar energy. We haven't tested the orbital moments against measurements.", "The remaining notes are on the crystal's structure and ground state.", "r²SCAN puts the magnetic metals Cr, Fe and Co too low in energy beside many of their compounds, so one that has been made can seem unstable, most of all where that element is among its competing phases.", "r²SCAN can give a metal moments that are too large, or that the real one lacks, and can choose the wrong order.", "r²SCAN's large moments on Cr made several metals' volumes over 5% too large in our tests."], "structure": {"cell": {"a": 3.556, "b": 5.769, "c": 5.86}, "sites": [["Cr", "2g", 0, 0.2592, 0], ["Cr", "2h", 0.5, 0.2614, 0.4813], ["As", "1a", 0, 0, 0.6534], ["P", "1b", 0, 0.5, 0.3388], ["P", "1c", 0.5, 0, 0.1552], ["P", "1d", 0.5, 0.5, 0.8357]], "relaxed_in": "r²SCAN", "starting_structure": "a calculated one from the Open Quantum Materials Database"}, "values": {"anisotropy_constant_MJ_per_m3": 0.12, "anisotropy_energy_meV_per_magnetic_atom": 0.023, "easy_axis": "b", "hard_axis": "c", "direction_is_clear_of_the_k_point_error": true, "orbital_moments_μB": {"spins along b": {"Cr1": -0.014, "Cr2": -0.014}, "spins along a": {"Cr1": -0.01, "Cr2": -0.011}}}, "ground_state": {"method": "r²SCAN", "program": "dft", "energy_above_hull_meV_per_atom": 17, "magnetic_order": "antiferromagnetic"}, "notes_on_the_results": {"notes": ["In the calculated order, spins are opposed in all of the Cr2–Cr2 pairs at 2.75 Å and in all of the Cr1–Cr1 pairs at 2.78 Å. An element's sites are numbered as they come in the structure. The real crystal's pattern can be another.", "Spin–orbit coupling is added to the collinear state by second variation. In r²SCAN the spin moments within atomic spheres are Cr1 ±2.60, Cr2 ±2.54 μB.", "The easiest direction is b. Spins along a cost 0.0233 meV per magnetic atom more, and along c, the hardest, 0.0458. The barrier between the first two is K = 0.124 MJ/m³, to within about 0.009 from the k-points and how they are summed.", "In meV per magnetic atom, the energy along a less that along b is made of +0.0367 from spin–orbit coupling in second variation with smearing, +0.0009 from removing the smearing and −0.0143 from the dipolar fields between the atoms (without a sample's shape). Half the change in each element's spin–orbit energy is Cr +0.0202, As +0.0170, P −0.0011. That splits what two elements cause together equally between them, and would add up to the first part if second order were exact.", "Orbital moments are means over a site's atoms, projected on orthogonalised (Löwdin) atomic orbitals, in second variation, and positive where parallel to the atom's spin.", "The dipolar part is summed over the spin density of the run without spin–orbit coupling. It leaves out each atom's field on itself, taking an atom to be all the points that lie nearest to it. With touching spheres as the atoms, it would be −0.0165 meV per magnetic atom, in place of −0.0143.", "In its projected form, r²SCAN sees the spin density only along the direction that is being tested, so a tilt of the spins away from that direction has no exchange field. Symmetry lets the spins cant when they lie along some of these directions. The projected form leaves out the energy of that canting, which can exceed the whole anisotropy, and reverse its sign.", "The finest k-mesh has 1,728 points. The directions' energies are summed on it by tetrahedra, which have no smearing but converge more slowly with the k-mesh. The density, the spin and orbital moments and the elements' shares have a Gaussian smearing of 0.1 eV. The PAW data and the cutoff, of 528 eV, are the defaults of the DFT code."]}, "run_times": {"this_property": ["r²SCAN single point (16 atoms, 216 k-points, spin-polarised): 52 s on 8 vCPUs (Intel Xeon).", "NumPy and SciPy, dipolar sum over the spin density: 10 s on 8 vCPUs (Intel Xeon).", "r²SCAN single point with force-theorem magnetic anisotropy, continued from the converged state (16 atoms, 216 k-points, 1,728-point k-mesh for the non-self-consistent bands, spin-polarised): 13 min on 8 vCPUs (Intel Xeon).", "Together these used 1.9 vCPU-hours."]}}